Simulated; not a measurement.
{"formula": "Ti4CuZn3", "space_group": "P4/mmm", "property": "relaxed structure and formation energy", "method": {"name": "r²SCAN", "program": "dft", "known_error": "On alloys and other crystals with few anions or none in our tests, it missed measured formation enthalpies by 0.05 eV per atom and volumes by 1.5% on average. Its competing phases and elements may have used any of our builds. Put on one zero, their energies agreed within 0.13 meV per atom in nine of ten, but about one magnetic run in fifty ended in another state."}, "notes": ["A learned potential took the relaxation's first steps, and DFT finished it. No distortion of lower symmetry was looked for, except any that an order of spins or orbitals brings, so the crystal may be unstable against one.", "The hull is built from a list of measured and predicted phases of these elements, in the same method. Most of those were relaxed by a learned potential and then loosely by DFT, which in a few left the potential's cell as it was.", "In our tests the cohesive energies of 22 transition metals missed by 0.4 eV per atom on average, and a compound carries its elements' errors in proportion.", "The states at the Fermi level are averaged over about 0.1 eV.", "A label such as Zn1 counts that element's sites, in the structure's order.", "The formation energy is relative to ω-Ti (lower in r²SCAN than its usual form), fcc Cu and hcp Zn.", "Our list of phases has no other structure of this formula, so none was compared.", "r²SCAN can give a metal moments that are too large, or that the real one lacks, and can choose the wrong order."], "caution": "Some of these results are doubtful; see the notes after them.", "structure": {"cell": {"a": 3.967, "c": 7.665}, "sites": [["Ti", "4i", 0, 0.5, 0.2463], ["Cu", "1a", 0, 0, 0], ["Zn", "1b", 0, 0, 0.5], ["Zn", "1c", 0.5, 0.5, 0], ["Zn", "1d", 0.5, 0.5, 0.5]], "relaxed_in": "r²SCAN", "before_relaxation": {"source": "a calculated one from the Alexandria database", "space_group": "P4/mmm", "cell": {"a": 4.407, "c": 6.328}, "sites": [["Ti", "4i", 0, 0.5, 0.2464], ["Cu", "1a", 0, 0, 0], ["Zn", "1b", 0, 0, 0.5], ["Zn", "1c", 0.5, 0.5, 0], ["Zn", "1d", 0.5, 0.5, 0.5]]}}, "values": {"formation_energy_eV_per_atom": -0.213, "energy_above_hull_meV_per_atom": 20, "cohesive_energy_eV_per_atom": 3.59, "band_gap_eV": 0.0, "states_at_fermi_level_per_eV_per_atom": 0.55, "unenhanced_sommerfeld_coefficient_mJ_per_K2_per_mol_of_atoms": 1.29, "density_g_per_cm3": 6.21, "volume_Å3_per_atom": 15.08, "magnetic_order": "antiferromagnetic", "kind_of_order_is_decided_in_this_method": false, "net_moment_μB_per_formula_unit": 0.0, "dimensions_of_bonding": 3, "is_polar": false, "nearest_neighbours_Å": {"Ti–Cu": 2.74, "Ti–Zn": 2.74}, "neighbours": {"Ti": "2 Cu at 2.74 Å, 6 Zn (2 at 2.74 and 4 at 2.78 Å) and 4 Ti at 2.80 Å [cuboctahedron]", "Cu": "8 Ti at 2.74 Å and 4 Zn at 2.80 Å [cuboctahedron]", "Zn1": "8 Ti at 2.78 Å and 4 Zn at 2.80 Å [cuboctahedron]", "Zn2": "8 Ti at 2.74 Å and 4 Cu at 2.80 Å [cuboctahedron]", "Zn3": "8 Ti at 2.78 Å and 4 Zn at 2.80 Å [cuboctahedron]"}, "shortest_distances_of_other_pairs_Å": {"Cu–Cu": 3.97}, "lowest_mixture_of_other_formulas": [{"formula": "TiZn", "space_group": "P4/mmm", "share_of_atoms": 0.75, "formation_energy_eV_per_atom": -0.263, "structure_is_by_analogy": true}, {"formula": "TiCu", "space_group": "P4/nmm", "share_of_atoms": 0.25, "formation_energy_eV_per_atom": -0.143, "structure_is_from": "the Materials Project"}], "energy_above_that_mixture_meV_per_atom": 20}, "notes_on_the_results": {"notes": ["The crystal's relaxation moved far from the starting structure.", "The magnetic order is undecided, since the lowest states are too close to rank with confidence."]}, "run_times": {"relaxation_and_ground_state": ["The learned potential PET-MAD, first guess at the structure, which DFT may not use (8 atoms): 13 s on 4 vCPUs (Intel Xeon).", "r²SCAN single point, 15 runs: from 9 s (8 atoms, 72 k-points, spin-polarised) to 37 s (8 atoms, 810 k-points, spin-polarised) on 4 vCPUs (AMD EPYC), summing to 5.4 min.", "r²SCAN single point, 6 runs (spin-polarised): from 8 s (16 atoms, 200 k-points, light settings) to 38 s (32 atoms, 210 k-points) on 16 vCPUs (AMD EPYC), summing to 2.0 min.", "r²SCAN relaxation, 6 runs (spin-polarised): from 8 s (8 atoms, 294 k-points, 2 steps) to 60 s (32 atoms, 90 k-points, 5 steps) on 16 vCPUs (AMD EPYC), summing to 2.4 min.", "r²SCAN single point, 5 runs (spin-polarised, light settings): from 60 s (16 atoms, 196 k-points) to 2.0 min (8 atoms, 384 k-points) on 4 vCPUs (AMD EPYC), summing to 7.5 min.", "r²SCAN single point with band energies (8 atoms, 810 k-points, bands at 186 k-points, spin-polarised): 21 s on 16 vCPUs (AMD EPYC).", "Together these used 2.1 vCPU-hours."]}}